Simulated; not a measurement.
{"subject": "Diffusion of one Ru adatom at a B step (with a triangular microfacet) of Rh(111)", "series": ["Adatoms at a B step (with a triangular microfacet) of Rh(111), in which the adatom changes", "Ru adatoms at a B step (with a triangular microfacet) of metals' close-packed faces, in which the substrate's metal changes"], "substrate": "The cell has Rh₉₆ and one adatom, in 10.69 × 12.54 Å at 90°, and is 24.7 Å high. It was cut from the fcc crystal (a = 3.780 Å in PBEsol), with close-packed rows along x, and its lowest 48 atoms are held. The slab is the vicinal (3 3 2) face, whose straight steps have no kinks and lie only five or six rows apart. The clean slab was relaxed in each semilocal method, also from one random shake, which found nothing lower by over 0.02 eV. No other reconstruction was tried, whatever the real face does.", "method": {"PBEsol": "Plane-wave PAW in the DFT code, with a cutoff of 420 eV (the middle of a smooth one), 3 × 3 k-points centred on Γ, Gaussian smearing of 0.15 eV extrapolated to zero, and a dipole correction. Spin is collinear, with a free moment. Each site and saddle is converged to 0.03 eV/Å on DFT's own forces, and each saddle's DFT curvature along its path is negative or nearly zero, unless a doubt says otherwise. Forces had an SCF tolerance of 1e-6 eV an atom, which is looser than the default. Each energy had the default, and the program's search for lower electronic states. In a magnetic slab that search keeps the order of the slab's moments.", "r²SCAN+rVV10": "Converged in the same way at its own lattice constant (+0.2%), with a cutoff of 450 eV. Its points began at PBEsol's, and it had no search of its own for other sites or paths.", "RPBE": "Converged in the same way at its own lattice constant (+1.9%), with a cutoff of 420 eV. Its points began at PBEsol's, and it had no search of its own for other sites or paths.", "search": "The learned potential PET-MAD-S v1.6.0, corrected to this case's 35 PBEsol points, proposed the structures. From 19 unlike places it found 7 sites and traced 4 paths between sites, and 2 exchanges with one surface atom, of which DFT followed the lowest if it came within about 0.6 eV of the hops. Every energy here is DFT's, but which sites a saddle joins, and the stability of each point in other directions, rest on that corrected potential.", "left_out": "The energies have no zero-point or thermal part, and no spin–orbit coupling. The cell is neutral, and the surface has no defects but those named."}, "known_errors": ["Against 5 measured barriers along steps, r²SCAN+rVV10's median error is 35% (0.27 eV), and against 10 measured Ehrlich–Schwoebel barriers it is 0.15 eV (120% of their mean size), with 0.68 eV the worst. PBEsol's are 39% and 136%, and RPBE's 30% and 98%. Always guessing the median measured value would err by 18% and 0.05 eV (44%), so both miss our marks. It was noticed afterwards that one measured descent probably counts from a trap at the step's brink. Counted so, r²SCAN+rVV10's median error falls to 0.10 eV (85%), which still misses. Real steps have kinks, at which descent can be easier. On flat faces, mostly of metals, r²SCAN+rVV10's barriers have a median error of 26% against 87 measurements, which misses our mark of 20%.", "Against 26 measured adsorption energies of metal atoms, nearly all on metals, r²SCAN+rVV10's median error is 26% (0.53 eV; always guessing the measured median gives 15%), and it binds too strongly in 21. That misses our mark of 10%.", "A harder search from other starts, begun on another potential, was made for 7 random cases of this sort (1 slower one had not ended, and may do worse). It changed none of 27 barriers by over 0.03 eV, and 1 more had a value in only one of the searches. Rearranged structures are only met by chance, and it met one over 0.1 eV below the usual search's lowest in none of those cases.", "In 4 random cases at steps, one more layer with a finer k-mesh and more vacuum changed barriers by a mean of 0.02 eV (4% of their mean size) and at most 0.05 eV, and adsorption energies by a mean of 0.01 eV (1% or less of their mean size) and at most 0.01 eV. It changed one case's Ehrlich–Schwoebel barriers by more, from +0.09 to -0.06 eV by a hop, and from -0.07 to -0.16 by exchange. Wider terraces weren't tried. "], "meanings": "An adsorption energy is from the clean slab and the free atom, and is negative where the atom binds. The terrace's hop runs along the step, between the first and second rows behind the edge's own. A barrier for descending counts from the lowest site at the brink, or from the terrace's if the brink has none. An Ehrlich–Schwoebel barrier is the descent's saddle less that of the terrace's hop. In an exchange the adatom takes the place of an atom of the edge, and pushes it out to the step's foot. Exchange on the terrace and along the foot isn't covered, though on some (100) faces it is the terrace's easier move.", "doubts": ["Some of these results are doubtful; see the notes after them."], "energies_eV": {"barrier for hopping on the terrace": {"PBEsol": 0.251, "r²SCAN+rVV10": 0.191, "RPBE": 0.2}, "barrier for hopping along the step's foot": {"PBEsol": 0.642, "r²SCAN+rVV10": 0.686, "RPBE": 0.573}, "barrier for descending by a hop": {"PBEsol": 0.421, "r²SCAN+rVV10": 0.472, "RPBE": 0.346}, "Ehrlich–Schwoebel barrier, by a hop": {"PBEsol": 0.485, "r²SCAN+rVV10": 0.551, "RPBE": 0.395}, "barrier for descending by exchange": {"PBEsol": 0.088, "r²SCAN+rVV10": 0.061, "RPBE": 0.075}, "Ehrlich–Schwoebel barrier, by exchange": {"PBEsol": 0.151, "r²SCAN+rVV10": 0.14, "RPBE": 0.124}, "energy at the step's foot, from the terrace": {"PBEsol": -1.095, "r²SCAN+rVV10": -0.989, "RPBE": -0.823}, "adsorption energy at the step's foot": {"PBEsol": -6.439, "r²SCAN+rVV10": -5.629, "RPBE": -4.801}, "adsorption energy in the rearranged structure": {"PBEsol": -6.744}}, "agreement_between_methods": ["The barrier for hopping along the step's foot spans 0.113 eV among these 3 methods, or 18% of their mean size.", "The adsorption energy at the step's foot spans 1.638 eV among these 3 methods, or 29% of their mean size.", "Of descent by a hop and descent by exchange, descent by exchange is lower in PBEsol, r²SCAN+rVV10 and RPBE.", "They agree on the sign of each energy that more than one of them gives."], "rates_per_second": {"about": "At 25, 100, 250 and 400 °C, for crossing one copy of that saddle from the site that its barrier counts from, by transition-state theory with no tunnelling or recrossing. Every method takes PBEsol's prefactors, which treat the adatom alone, on a held slab, as a quantum harmonic oscillator. The prefactors haven't been checked against measurements, and an error of 0.1 eV in a barrier changes a rate 49-fold at 25 °C and 5.6-fold at 400 °C.", "hopping on the terrace": {"prefactor": "2.6e12, 2.6e12, 2.6e12, 2.6e12 (from vibrations of 3.4, 3.5 and 5.3 THz at the site, and 4.1 and 5.8 THz across the saddle)", "PBEsol": "1.5e8, 1.1e9, 1.0e10, 3.5e10", "r²SCAN+rVV10": "1.6e9, 6.9e9, 3.8e10, 9.8e10", "RPBE": "1.1e9, 5.3e9, 3.1e10, 8.4e10", "fastest_over_slowest": "10, 6.5, 3.8, 2.8"}, "hopping along the step's foot": {"prefactor": "1.4e12, 1.4e12, 1.4e12, 1.4e12 (from vibrations of 2.0, 3.6 and 5.8 THz at the site, and 5.2 and 5.7 THz across the saddle)", "PBEsol": "2.0e1, 3.0e3, 9.2e5, 2.2e7", "r²SCAN+rVV10": "3.5e0, 7.6e2, 3.5e5, 1.0e7", "RPBE": "2.9e2, 2.5e4, 4.2e6, 7.2e7", "fastest_over_slowest": "81, 34, 12, 7"}, "descending by a hop": {"prefactor": "1.6e12, 1.6e12, 1.6e12, 1.6e12 (from vibrations of 2.2, 3.4 and 5.8 THz at the site, and 4.7 and 5.8 THz across the saddle)", "PBEsol": "1.2e5, 3.3e6, 1.4e8, 1.1e9", "r²SCAN+rVV10": "1.7e4, 6.7e5, 4.5e7, 4.6e8", "RPBE": "2.2e6, 3.4e7, 7.4e8, 4.1e9", "fastest_over_slowest": "1.3e2, 50, 16, 8.8"}, "descending by exchange": {"prefactor": "2.6e12, 2.6e12, 2.6e12, 2.6e12 (assumed to be that for hopping on the terrace, so these rates may be tenfold off or more)", "note": "The barrier is under 3 kT from 25 °C in r²SCAN+rVV10 and RPBE, and from 100 °C in PBEsol. The motion is then no longer by separate hops, and the rate is only a scale.", "PBEsol": "8.6e10, 1.7e11, 3.7e11, 5.8e11", "r²SCAN+rVV10": "2.5e11, 4.0e11, 6.8e11, 9.2e11", "RPBE": "1.4e11, 2.6e11, 5.0e11, 7.2e11", "fastest_over_slowest": "2.9, 2.3, 1.8, 1.6"}}, "sites_and_saddles_in_PBEsol": {"terrace site": {"nearest_neighbours_A": "3 Rh at 2.36", "distance_beyond_the_edge's_row_A": -3.77, "height_over_the_edge's_row_A": 1.79, "most_displaced_atom_of_the_slab": "Rh, by 0.16 Å", "adatom's_Bader_charge_e": 0.17, "adatom's_Hirshfeld_moment_muB": 1.07, "cell's_moment_muB": 1.49, "change_in_the_work_function_eV": -0.38, "atoms_around_the_adatom_A": "Ru 0.00 0.00 0.00; Rh 1.45 -0.51 -1.80; Rh -1.45 -0.51 -1.80; Rh 0.00 1.93 -1.36; Rh 0.00 -2.74 -2.22; Rh 2.68 1.82 -1.44; Rh -2.68 1.82 -1.44; Rh 0.00 0.68 -3.80"}, "saddle on the terrace": {"energy_over_the_terrace_site_eV": 0.251, "nearest_neighbours_A": "1 Rh at 2.32, 1 Rh at 2.33, 1 Rh at 2.79", "distance_beyond_the_edge's_row_A": -3.33, "height_over_the_edge's_row_A": 1.87, "most_displaced_atom_of_the_slab": "Rh, by 0.17 Å", "adatom's_Bader_charge_e": 0.19, "adatom's_Hirshfeld_moment_muB": 1.76, "cell's_moment_muB": 2.41, "change_in_the_work_function_eV": -0.39, "adatom's_rough_share_of_the_motion_along_the_path": 0.92, "atoms_around_the_adatom_A": "Ru 0.00 0.00 0.00; Rh -0.80 1.53 -1.56; Rh 0.69 -0.97 -2.00; Rh 1.90 1.35 -1.52; Rh -2.04 -0.85 -1.92; Rh 0.61 3.65 -1.24; Rh 3.31 -0.87 -1.99; Rh -0.74 -3.16 -2.39; Rh -3.43 1.40 -1.61; Rh -0.74 0.26 -3.97"}, "site at the brink": {"energy_over_the_terrace_site_eV": 0.314, "nearest_neighbours_A": "2 Rh at 2.36, 1 Rh at 2.47", "distance_beyond_the_edge's_row_A": -0.53, "height_over_the_edge's_row_A": 1.87, "most_displaced_atom_of_the_slab": "Rh, by 0.11 Å", "adatom's_Bader_charge_e": 0.14, "adatom's_Hirshfeld_moment_muB": 1.41, "cell's_moment_muB": 2.14, "change_in_the_work_function_eV": -0.37, "atoms_around_the_adatom_A": "Ru 0.00 0.00 0.00; Rh 1.42 0.84 -1.69; Rh -1.42 0.84 -1.69; Rh 0.00 -1.42 -2.02; Rh 2.69 -1.39 -2.09; Rh -2.69 -1.39 -2.09; Rh 0.00 2.10 -3.62"}, "saddle of the descent by a hop": {"energy_over_the_terrace_site_eV": 0.736, "nearest_neighbours_A": "2 Rh at 2.27", "distance_beyond_the_edge's_row_A": 0.89, "height_over_the_edge's_row_A": 1.48, "most_displaced_atom_of_the_slab": "Rh, by 0.18 Å", "adatom's_Bader_charge_e": 0.17, "adatom's_Hirshfeld_moment_muB": 1.51, "cell's_moment_muB": 2.01, "change_in_the_work_function_eV": -0.38, "adatom's_rough_share_of_the_motion_along_the_path": 0.98, "atoms_around_the_adatom_A": "Ru 0.00 0.00 0.00; Rh -1.51 -0.60 -1.58; Rh 1.51 -0.61 -1.58; Rh 0.00 -2.79 -1.93; Rh 0.00 0.63 -3.43; Rh -2.69 -2.85 -1.96; Rh 2.69 -2.85 -1.96; Rh -4.05 -0.62 -1.62; Rh 4.05 -0.62 -1.62; Rh 2.68 0.66 -3.47; Rh -2.68 0.66 -3.47"}, "saddle of the descent by exchange": {"energy_over_the_terrace_site_eV": 0.402, "nearest_neighbours_A": "1 Rh at 2.34, 1 Rh at 2.36, 1 Rh at 2.64", "distance_beyond_the_edge's_row_A": -0.88, "height_over_the_edge's_row_A": 1.85, "most_displaced_atom_of_the_slab": "Rh, by 0.18 Å", "adatom's_Bader_charge_e": 0.16, "adatom's_Hirshfeld_moment_muB": 1.75, "cell's_moment_muB": 2.5, "change_in_the_work_function_eV": -0.36, "adatom's_rough_share_of_the_motion_along_the_path": 0.79, "atoms_around_the_adatom_A": "Ru 0.00 0.00 0.00; Rh -0.96 1.36 -1.65; Rh 0.53 -1.12 -2.01; Rh 1.77 1.15 -1.58; Rh -2.18 -1.00 -1.97; Rh 3.16 -1.04 -2.01; Rh -0.88 0.15 -3.99; Rh -3.57 1.22 -1.67; Rh -0.88 -3.29 -2.40"}, "site at the step's foot": {"energy_over_the_terrace_site_eV": -1.095, "nearest_neighbours_A": "1 Rh at 2.47, 2 Rh at 2.52, 2 Rh at 2.55", "distance_beyond_the_edge's_row_A": 2.28, "height_over_the_edge's_row_A": -0.1, "most_displaced_atom_of_the_slab": "Rh, by 0.11 Å", "adatom's_Bader_charge_e": 0.16, "adatom's_Hirshfeld_moment_muB": 0.76, "cell's_moment_muB": 0.98, "change_in_the_work_function_eV": -0.09, "atoms_around_the_adatom_A": "Ru 0.00 0.00 0.00; Rh 0.00 -1.03 -2.24; Rh -1.35 1.24 -1.73; Rh 1.35 1.24 -1.73; Rh -1.34 -2.15 -0.28; Rh 1.34 -2.15 -0.28; Rh -2.70 -1.00 -2.17; Rh 2.70 -1.00 -2.17; Rh 0.00 3.54 -1.41"}, "saddle along the step's foot": {"energy_over_the_terrace_site_eV": -0.453, "nearest_neighbours_A": "1 Rh at 2.32, 1 Rh at 2.33, 2 Rh at 2.60", "distance_beyond_the_edge's_row_A": 2.15, "height_over_the_edge's_row_A": -0.15, "most_displaced_atom_of_the_slab": "Rh, by 0.19 Å", "adatom's_Bader_charge_e": 0.18, "adatom's_Hirshfeld_moment_muB": 0.0, "change_in_the_work_function_eV": -0.12, "adatom's_rough_share_of_the_motion_along_the_path": 0.9, "atoms_around_the_adatom_A": "Ru 0.00 0.00 0.00; Rh 0.00 -2.31 -0.14; Rh 0.00 1.50 -1.78; Rh 1.34 -0.88 -2.05; Rh -1.34 -0.88 -2.05; Rh -2.68 -2.14 -0.19; Rh 2.68 -2.14 -0.19; Rh 2.68 1.39 -1.73; Rh -2.68 1.39 -1.73; Rh 0.00 -3.23 -2.56; Rh -1.35 3.67 -1.35; Rh 1.35 3.67 -1.35; Rh 0.00 0.22 -4.16"}, "rearranged structure": {"energy_over_the_terrace_site_eV": -1.4, "nearest_neighbours_A": "1 Rh at 2.49, 1 Rh at 2.55, 1 Rh at 2.56, 1 Rh at 2.58, 1 Rh at 2.61, 1 Rh at 2.64, 1 Rh at 2.66, 1 Rh at 2.67", "distance_beyond_the_edge's_row_A": 0.06, "height_over_the_edge's_row_A": -0.05, "most_displaced_atom_of_the_slab": "Rh, by 2.55 Å, with its neighbours 1 Ru at 2.49, 1 Rh at 2.51, 1 Rh at 2.56, 1 Rh at 2.66, 1 Rh at 2.71 Å", "adatom's_Bader_charge_e": 0.16, "adatom's_Hirshfeld_moment_muB": 0.0, "change_in_the_work_function_eV": -0.07, "atoms_around_the_adatom_A": "Ru 0.00 0.00 0.00; Rh -1.16 2.16 0.42; Rh 0.02 -1.13 -2.29; Rh 1.36 1.19 -1.82; Rh -1.33 1.16 -1.88; Rh -1.31 -2.24 -0.31; Rh 1.34 -2.25 -0.30; Rh 2.66 -0.05 0.04; Rh -2.67 -0.01 0.05; Rh -2.67 -1.12 -2.30; Rh 2.69 -1.11 -2.28; Rh 0.02 3.46 -1.43"}}, "clean_surface": {"work_function_eV": {"PBEsol": 5.09, "r²SCAN+rVV10": 5.02, "RPBE": 4.78}, "largest_Hirshfeld_moment_of_an_atom_muB": {"PBEsol": 0.0, "r²SCAN+rVV10": 0.73, "RPBE": 0.0}}, "free_atom": {"moment_muB": {"PBEsol": 4.0, "r²SCAN+rVV10": 4.0, "RPBE": 4.0}}, "notes_on_the_results": {"doubts": ["The search met a structure in which the atom has gone beneath the surface, or displaced or reacted with its atoms, and which is 0.30 eV lower in PBEsol. So any barriers are those of a metastable adatom. In PBEsol that structure is the exchange's end.", "For the site at the brink and saddle of the descent by exchange, the program warned in r²SCAN+rVV10 that it couldn't confirm the electronic state as the lowest.", "The methods give the adatom unlike spins at its lowest site, with 0.8 μB in PBEsol, 2.3 μB in r²SCAN+rVV10 and 1.7 μB in RPBE.", "The clean slab is magnetic in r²SCAN+rVV10 (up to 0.73 μB on an atom), but not in PBEsol and RPBE. That magnetism may be an error of the functional, which its values then carry."]}, "run_times": ["r²SCAN+rVV10 relaxation of a bulk metal in the DFT code (1 atoms): 9 s on 8 vCPUs (AMD EPYC).", "r²SCAN+rVV10 relaxation of a clean slab (96 atoms): 7,066 s on 16 vCPUs (AMD EPYC).", "PBEsol relaxation of a bulk metal in the DFT code (1 atoms): 8 s on 8 vCPUs (AMD EPYC).", "PBEsol relaxation of a clean slab, 2 runs (96 atoms): 196 to 647 s each on 16 vCPUs (AMD EPYC).", "search for sites and paths on the learned potential PET-MAD-S v1.6.0 (97 atoms): 281 s on 8 vCPUs (Intel Xeon).", "PBEsol single points that steer the search in the DFT code, 7 runs (97 atoms): 226 to 1,145 s each on 16 vCPUs (AMD EPYC, Intel Xeon).", "search for sites and paths on the learned potential PET-MAD-S v1.6.0, corrected to the DFT points so far, 3 runs (97 atoms): 166 to 665 s each on 8 vCPUs (AMD EPYC, Intel Xeon).", "PBEsol points that settle a minimum, and its search for lower states, in the DFT code, 4 runs (97 atoms): 635 to 1,406 s each on 16 vCPUs (AMD EPYC, Intel Xeon).", "PBEsol points that settle a saddle, and its search for lower states, in the DFT code, 4 runs (97 atoms): 646 to 1,934 s each on 16 vCPUs (AMD EPYC, Intel Xeon).", "PBEsol single point of a clean slab, with the search for lower states, in the DFT code (96 atoms): 812 s on 16 vCPUs (AMD EPYC).", "PBEsol states of a free atom in the DFT code (1 atoms): 14 s on 8 vCPUs (AMD EPYC).", "PBEsol single points for the adatom's vibrations in the DFT code, 6 runs (97 atoms): 836 to 1,072 s each on 16 vCPUs (AMD EPYC, Intel Xeon).", "r²SCAN+rVV10 single point of a clean slab, with the search for lower states, in the DFT code (96 atoms): 1,578 s on 16 vCPUs (AMD EPYC).", "r²SCAN+rVV10 states of a free atom in the DFT code (1 atoms): 40 s on 8 vCPUs (AMD EPYC).", "r²SCAN+rVV10 points that settle a minimum, and its search for lower states, in the DFT code, 3 runs (97 atoms): 3,016 to 3,615 s each on 32 vCPUs (AMD EPYC 9755, Intel Xeon).", "r²SCAN+rVV10 points that settle a saddle, and its search for lower states, in the DFT code, 4 runs (97 atoms): 1,432 to 3,480 s each on 32 vCPUs (AMD EPYC, AMD EPYC 9755, Intel Xeon).", "RPBE relaxation of a bulk metal in the DFT code (1 atoms): 8 s on 8 vCPUs (AMD EPYC).", "RPBE relaxation of a clean slab, 2 runs (96 atoms): 241 to 549 s each on 16 vCPUs (AMD EPYC).", "RPBE single point of a clean slab, with the search for lower states, in the DFT code (96 atoms): 771 s on 16 vCPUs (AMD EPYC).", "RPBE states of a free atom in the DFT code (1 atoms): 16 s on 8 vCPUs (AMD EPYC).", "RPBE points that settle a minimum, and its search for lower states, in the DFT code, 3 runs (97 atoms): 627 to 1,091 s each on 16 vCPUs (AMD EPYC, Intel Xeon).", "RPBE points that settle a saddle, and its search for lower states, in the DFT code, 4 runs (97 atoms): 943 to 1,372 s each on 16 vCPUs (AMD EPYC, Intel Xeon, Intel Xeon 6975P-C)."]}